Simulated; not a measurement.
{"formula": "C15H10Cl2O2", "space_group": "P-1", "property": "orbital make-up of the electronic states", "method": {"name": "r²SCAN+rVV10, with Löwdin's projections of the states", "program": "our DFT code", "known_error": "In our tests on 61 crystals, our DFT code and VASP agreed within 0.05 eV on a centre and 1 point on a share nine times in ten, but another choice of orbitals often changes a share by 10 to 60% of itself, and typically moves a centre by 0.1 eV, or by 0.3 for an early metal's d and 0.7 for a metal's p."}, "notes": ["Our DFT code projects the states on free atoms' orbitals, made orthogonal by Löwdin's method, and our own script averages over energy, so counts and shares are approximate.", "A shell's centre is the mean energy of the middle 80% of its filled states, over all its element's atoms, and its marks are the means around their 10% and 90% points. Its count includes its share of the bonds, so a formally empty shell has one too.", "Energies are from the valence-band top, and states are counted down to −12 eV. A shell may have gaps between its marks, so its centre is a mean and needn't be a level. Weight in a distant band can pull a mark far out, and the centre too.", "The shares of the highest filled and the lowest empty state are means over any states that are degenerate with them. Those within 0.3 eV can differ, since a flatter band nearby can outweigh that state.", "The rest of the states lies in shells that aren't named, such as most elements' outer s, or in no orbital, as between the atoms."], "caution": "Some of these results are doubtful; see the notes after them.", "structure": {"cell": {"a": 6.958, "b": 7.771, "c": 12.654, "alpha": 93.29, "beta": 103.4, "gamma": 109.25}, "sites": [["C", "2i", 0.1797, 0.2419, 0.2352], ["C", "2i", 0.1921, 0.0851, 0.2793], ["C", "2i", 0.2083, 0.2661, 0.1317], ["C", "2i", 0.2371, 0.953, 0.2197], ["C", "2i", 0.2481, 0.1326, 0.0703], ["C", "2i", 0.2624, 0.9762, 0.1157], ["C", "2i", 0.2656, 0.7551, 0.6932], ["C", "2i", 0.2699, 0.6306, 0.7684], ["C", "2i", 0.2759, 0.1478, 0.9578], ["C", "2i", 0.2794, 0.3144, 0.9105], ["C", "2i", 0.2782, 0.7132, 0.5876], ["C", "2i", 0.2876, 0.4599, 0.7364], ["C", "2i", 0.2911, 0.3202, 0.8052], ["C", "2i", 0.2967, 0.5464, 0.5547], ["C", "2i", 0.3011, 0.4231, 0.6286], ["H", "2i", 0.1451, 0.3432, 0.2824], ["H", "2i", 0.1965, 0.3894, 0.0996], ["H", "2i", 0.2534, 0.8854, 0.7195], ["H", "2i", 0.2614, 0.7963, 0.8849], ["H", "2i", 0.269, 0.429, 0.9579], ["H", "2i", 0.2739, 0.8113, 0.5304], ["H", "2i", 0.2975, 0.8738, 0.07], ["H", "2i", 0.3024, 0.1976, 0.765], ["H", "2i", 0.307, 0.5136, 0.4723], ["H", "2i", 0.3155, 0.2927, 0.6046], ["O", "2i", 0.2565, 0.6681, 0.8707], ["O", "2i", 0.2938, 0.0166, 0.9052], ["Cl", "2i", 0.1515, 0.0567, 0.4072], ["Cl", "2i", 0.2655, 0.762, 0.2751]], "relaxed_in": "r²SCAN+rVV10", "starting_structure": "a measured one from the Crystallography Open Database"}, "values": {"filled_shells": {"C 2p": {"electrons_per_atom": 2.7, "centre_eV": -5.14, "lower_mark_eV": -9.8, "upper_mark_eV": -1.2}, "H 1s": {"electrons_per_atom": 0.7, "centre_eV": -6.17, "lower_mark_eV": -10.2, "upper_mark_eV": -3.4}, "O 2p": {"electrons_per_atom": 4.7, "centre_eV": -4.32, "lower_mark_eV": -8.9, "upper_mark_eV": -1.0}, "Cl 3p": {"electrons_per_atom": 5.0, "centre_eV": -3.8, "lower_mark_eV": -7.2, "upper_mark_eV": -1.9}}, "shares_within_0.3_eV_of_the_valence_band_top_percent": {"C 2p": 78, "O 2p": 20, "Cl 3p": 1, "the rest": 1}, "shares_within_0.3_eV_of_the_conduction_band_bottom_percent": {"C 2p": 79, "O 2p": 15, "Cl 3p": 2, "the rest": 3}, "shares_of_the_highest_filled_state_percent": {"C 2p": 81, "O 2p": 17, "Cl 3p": 1, "the rest": 1}, "shares_of_the_lowest_empty_state_percent": {"C 2p": 79, "O 2p": 15, "Cl 3p": 2, "the rest": 4}}, "ground_state": {"method": "r²SCAN+rVV10", "program": "our DFT code", "energy_above_hull_meV_per_atom": 241, "magnetic_order": "none"}, "notes_on_the_results": {"notes": ["What a shell has below the lowest energy that is counted, as in the 2s bands of N, O and F, is left out, so its count can be short. That limit may run through a band here, so the marks and centres of H 1s may depend on it.", "The remaining notes are on the crystal's structure and ground state.", "Its volume ends 7% smaller than in the measured structure from which it began. The calculation leaves out thermal and zero-point expansion.", "In our tests on crystals of molecules, so narrow a gap in r²SCAN+rVV10 was typically 25 to 40% narrower than HSE06's, which may itself be too narrow."]}, "run_times": {"this_property": ["Our DFT code, r²SCAN+rVV10 single point with density of states (58 atoms, 48 k-points, 360-point k-mesh for the density of states): 2.2 min on 16 vCPUs (AMD EPYC)."]}}